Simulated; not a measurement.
{"formula": "Y4SnTe4", "space_group": "C2/m", "property": "Seebeck coefficient against doping and temperature", "of": {"carriers": "electrons"}, "method": {"name": "Boltzmann equation at a constant relaxation time, on HSE06's bands with spin–orbit coupling, as our own script fitted them to its levels and r²SCAN's", "program": "The DFT code and BoltzTraP2 26.3.1", "known_error": "In our tests on five undoped semimetals at 300 K, it had the wrong sign in two, and missed the measured coefficients by 8 to 79 μV/K, while it gave another, Fe₂VAl, a false gap of about 1 eV. In later tests with the DFT code on ScAs and WSi₂, whose bands overlap by over 1 eV, it had the right signs, and missed their small coefficients by up to 7 μV/K. Our only test on a doped crystal whose bands overlap by over 0.1 eV in r²SCAN was Cu₃SbSe₄, which is really a semiconductor, and there it missed measured coefficients by up to 370 μV/K. Our checks add no k-points between the lines that a note describes, so a value can occasionally be off by several times what they show, above all where many bands cross near an edge, as in a supercell."}, "notes": ["Each mass is that of one parabolic band with as many electrons and the same conductivity or Seebeck coefficient. Those are of the electrons alone, and count the undoped crystal's own among them.", "The values without an axis are for grains of all orientations side by side. In so low a symmetry the axes are the conductivity's principal ones, which are found anew at each doping and temperature.", "While one sign of carrier conducts, the coefficient depends on how the relaxation time changes with energy, and not on its length. The second set of values has scattering in proportion to the density of states, which in doped crystals missed measurements by more, nearly always falling short, and sometimes had the wrong sign. Among undoped semimetals it had the measured sign in CoSi, NbP, NbAs, TaAs and ScAs, but on r²SCAN's bands not in Fe₂VAl.", "Doping only moves the Fermi level in the static crystal's bands, which is crude at 10²¹ per cm³. Phonon drag and polarons are left out, and whether the crystal can be so doped or so heated isn't calculated."], "caution": "Some of these results are doubtful; see the notes after them.", "values": {"net_doping_per_cm3": [1e+18, 1e+19, 1e+20, 1e+21], "seebeck_coefficient_microvolt_per_K": {"300 K": [-38, -39, -44, -22], "600 K": [-51, -54, -69, -42], "900 K": [-55, -58, -77, -61]}, "seebeck_coefficient_with_scattering_by_density_of_states_microvolt_per_K": {"300 K": [-1, -3, -16, -10], "600 K": [-2, -4, -18, -20], "900 K": [-9, -10, -21, -28]}, "seebeck_coefficient_by_axis_microvolt_per_K": {"best conducting": {"300 K": [-26, -27, -35, -19], "600 K": [-35, -37, -54, -38], "900 K": [-34, -37, -58, -56]}, "second": {"300 K": [-44, -45, -48, -25], "600 K": [-60, -63, -79, -48], "900 K": [-68, -71, -94, -68]}, "third": {"300 K": [-62, -63, -58, -23], "600 K": [-82, -84, -89, -42], "900 K": [-89, -91, -99, -59]}}, "conductivity_over_relaxation_time_1e18_per_ohm_m_s": {"300 K": [15, 16, 21, 78], "600 K": [17, 18, 22, 77], "900 K": [21, 21, 24, 76]}, "conductivity_over_relaxation_time_by_axis_1e18_per_ohm_m_s": {"best conducting": {"300 K": [25, 25, 31, 100], "600 K": [27, 28, 33, 100], "900 K": [32, 33, 36, 99]}, "second": {"300 K": [12, 12, 17, 75], "600 K": [13, 14, 18, 75], "900 K": [16, 17, 20, 74]}, "third": {"300 K": [9.1, 9.6, 14, 57], "600 K": [11, 11, 15, 57], "900 K": [13, 14, 17, 55]}}, "undoped_seebeck_coefficient_microvolt_per_K": {"300 K": -38, "600 K": -51, "900 K": -54}, "undoped_seebeck_coefficient_with_scattering_by_density_of_states_microvolt_per_K": {"300 K": -1, "600 K": -2, "900 K": -8}, "undoped_seebeck_coefficient_by_axis_microvolt_per_K": {"best conducting": {"300 K": -26, "600 K": -34, "900 K": -34}, "second": {"300 K": -44, "600 K": -60, "900 K": -67}, "third": {"300 K": -62, "600 K": -82, "900 K": -89}}, "undoped_conductivity_over_relaxation_time_1e18_per_ohm_m_s": {"300 K": 15, "600 K": 17, "900 K": 21}, "undoped_conductivity_over_relaxation_time_by_axis_1e18_per_ohm_m_s": {"best conducting": {"300 K": 24, "600 K": 27, "900 K": 32}, "second": {"300 K": 12, "600 K": 13, "900 K": 16}, "third": {"300 K": 9.1, "600 K": 11, "900 K": 13}}, "undoped_carriers_of_each_sign_per_cm3": {"300 K": 6.9e+19, "600 K": 8.7e+19, "900 K": 1.2e+20}, "fermi_level_above_the_conduction_band_bottom_eV": {"300 K": [0.11, 0.12, 0.17, 0.47], "600 K": [0.1, 0.11, 0.16, 0.46], "900 K": [0.09, 0.09, 0.14, 0.45]}, "conductivity_mass_in_electron_masses": {"300 K": [0.24, 0.24, 0.26, 0.36], "600 K": [0.26, 0.26, 0.27, 0.37], "900 K": [0.29, 0.29, 0.29, 0.37]}, "seebeck_mass_in_electron_masses": {"300 K": [0.67, 0.67, 0.7, 0.73], "600 K": [0.69, 0.69, 0.71, 0.72], "900 K": [0.71, 0.71, 0.72, 0.72]}, "highest_power_factor_over_relaxation_time_1e10_W_per_m_K2_s": {"300 K": 4.8, "600 K": 16, "900 K": 31}, "doping_at_that_power_factor_per_cm3": {"300 K": 3e+20, "600 K": 4e+20, "900 K": 6e+20}, "seebeck_coefficient_at_that_power_factor_microvolt_per_K": {"300 K": -38, "600 K": -62, "900 K": -76}, "overlap_of_these_bands_eV": 0.36}, "structure": {"cell": {"a": 14.519, "b": 4.357, "c": 10.672, "beta": 119.86}, "sites": [["Y", "4i", 0.1971, 0, 0.3004], ["Y", "4i", 0.4053, 0, 0.1009], ["Sn", "2a", 0, 0, 0], ["Te", "4i", 0.1977, 0, 0.7987], ["Te", "4i", 0.3981, 0, 0.5966]], "relaxed_in": "r²SCAN+rVV10", "starting_structure": "a guess, made by putting other elements into another crystal's structure, and relaxing or resizing it with learned potentials"}, "ground_state": {"method": "r²SCAN+rVV10", "program": "dft", "energy_above_hull_meV_per_atom": 8, "magnetic_order": "none"}, "notes_on_the_results": {"notes": ["The bands are r²SCAN's, corrected by a fit to HSE06's own levels at 41 k-points. Near the edges the fit misses a point that is left out of it by about 2 meV, on average.", "The bands have an overlap of 0.36 eV, against an overlap of 0.40 eV in r²SCAN with spin–orbit coupling. A narrow gap or an overlap can change much with the method, and these results with it. HSE06 was made self-consistent on a thin k-mesh, which can widen a narrow gap by about 0.05 eV.", "Within 0.3 eV of their bottom, the conduction bands have minima at the zone-boundary point k = (1, 0, 0) (one valley) and at the zone-boundary point k = (0.5, 0.5, 0) (2 valleys, 0.06 eV higher). Here k is in the reciprocal axes of the conventional cell. Valleys with a barrier of under 15 meV between them count as one. Where two bands cross, the interpolation can make the crossing look like a valley.", "The sums count the calculated bands' states within 1.2 eV of the band edges, with BoltzTraP2's limit on the Fermi function's argument (fd._FD_XMAX) set to 60. For the second set, our script finds the mean squared velocity at each energy in bins of 0.005 meV, on up to eight randomly shifted k-meshes.", "BoltzTraP2 interpolated the bands from 1,588 k-points that symmetry leaves distinct, and misses further points near the edges by about 1 meV. The crystal's lattice planes lie up to 9.3 Å apart, so each k-point near a band edge was put on a line of 12 across the zone, at right angles to those planes. As a check, the sums were repeated with lines of half as many, and with a Fourier series that is smoother from one line to the next, and on a coarser mesh of the interpolated bands, each time with other random shifts. That changes the given tables of Seebeck coefficients and conductivities by 3% or less, with a coefficient's size taken as at least 86 μV/K and at most 500.", "If the real crystal has a gap, even HSE06 may leave it too narrow or closed, since the structure was relaxed without one, which can move the bonds that set it.", "The undoped crystal's own electrons and holes change the coefficient by 10 μV/K or more up to 10²⁰ per cm³ at 300 K, up to 10²⁰ at 600 K and up to 10²⁰ at 900 K, and the second set's often at heavier doping and lower temperature too. Those values hang on the overlap, and on giving electrons and holes the same relaxation time.", "The undoped values hang on the overlap, and the coefficient above all on the assumption that electrons and holes have the same relaxation time.", "The highest power factor is sought among the dopings of 10¹⁷ to 10²¹ per cm³ that give the coefficient the carriers' own sign, and leave the Fermi level within 0.5 eV of the overlap. At 300, 600 and 900 K its coefficient is under 100 μV/K in size, so the carriers' own conduction of heat would leave a poor thermoelectric."]}, "run_times": {"this_property": ["r²SCAN single point (9 atoms, 36 k-points): 13 s on 4 vCPUs (AMD EPYC).", "r²SCAN single point (9 atoms, 300 k-points): 17 s on 16 vCPUs (Intel Xeon).", "r²SCAN single point with band energies (9 atoms, 144 k-points, bands at 232 k-points): 35 s on 16 vCPUs (Intel Xeon).", "r²SCAN single point with band energies (9 atoms, 144 k-points, bands at 20 k-points): 27 s on 4 vCPUs (Intel Xeon).", "r²SCAN+SOC single point with band energies, 14 runs (9 atoms, 200 k-points): from 30 s (bands at 11 k-points) to 2.1 min (bands at 88 k-points) on 16 vCPUs (Intel Xeon), summing to 16 min.", "Gaussian-process model of a hybrid's correction to the bands, 3 runs: 1 to 2 s each on 4 vCPUs (AMD EPYC), summing to 5 s.", "HSE06+SOC single point with band energies, 3 runs (9 atoms, 24 k-points, light settings): from 82 s (bands at 9 k-points) to 4.4 min (bands at 12 k-points) on 16 vCPUs, summing to 8.7 min.", "r²SCAN+SOC single point with band energies, 7 runs (9 atoms, 200 k-points): from 45 s to 9.8 min (both of those: bands at 119 k-points) on 16 vCPUs (Intel Xeon), summing to 21 min.", "BoltzTraP2, band interpolation and Boltzmann transport, 4 runs (9 atoms): from 44 s to 1.7 min (both of those: 7 bands, 1,588 irreducible k-points) on 4 vCPUs (AMD EPYC), summing to 4.8 min.", "BoltzTraP2, band interpolation and search for valleys (9 atoms, 7 bands, 763 irreducible k-points): 27 s on 4 vCPUs (AMD EPYC).", "Together these used 13 vCPU-hours."]}}